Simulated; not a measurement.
{"material": "amorphous SiO₂/largely crystalline HfO₂ with an oxide layer of Pm, at 3.6×10¹⁴ cations/cm²", "family": "thinner and thicker dipole layers between amorphous silica and largely crystalline hafnia", "design": {"dopant": "Pm", "codopant": null, "share": 50, "cations": 4}, "added_cations_1e14_per_cm2": {"Pm": 3.63}, "method": "Learned potentials made this structure. NEP89 quenched the two films, and PET-MAD relaxed them, and then, with every mass set to 25 u, melted the middle of the stack at 5000 K, held it at 3200 K for 4.5 ps, cooled it to 1400 K in 9 ps and then to 100 K, and relaxed it. r²SCAN in our DFT code at 500 eV (PAW, Γ point, dipole correction) then relaxed it for up to 12 steps, towards 0.12 eV/Å. Atoms tagged 0 stayed where the potentials put them, and those tagged 2 moved as one body. The undoped stacks' and crystalline oxides' values were calculated beforehand in our DFT code, with the same PAW files. A threshold shift is the vacuum step of a blank, which is the same stack with a layer of HfO₂, less this stack's. The learned potential is poor for open 4f shells, so it melted La in place of Pm, and only the DFT relaxation tells the two apart. There Pm is trivalent, with its 4f electrons held in the core, so their levels are left out of the gap. The blank's layer has as many cations as this one. What HSE06 adds to the blank is taken from a blank with eight. No cell was tested for whether bonds still join the silica to the hafnia.", "check_against_measurements": "At this dose the method failed its check. With La, Al and Y, mean shifts from the blank were 0.165 V off, where predicting no shift gives 0.166, though the three came out in the measured order. From the stack with no layer, which wasn't the check's zero, they were 0.05 V off. The measured values were interpolated or scaled from other doses, and the other elements and quantities are unchecked at this one. No measured shift was compared for Pm.", "limits": "There is no silicon channel, gate metal or fixed charge, and the layer was put at the interface by hand. The potentials have no explicit long-range electrostatics. PET-MAD's energies favour large dipoles more than r²SCAN's do, so it probably exaggerates differences between layers. The slab's free faces can set its gap. The melt's height is fixed by an assumed volume for each oxide, which the added thickness mostly repeats.", "note": "This is one small glass. Its step scatters from glass to glass by 0.6 to 1.2 V, depending on the layer, so only the mean of many is a prediction. A state's shares are as our DFT code divides it among the atoms, and another division would give other shares.", "caution": "Some of these results are doubtful; see the notes after them.", "zero_of_the_shifts": "The blank only adds HfO₂ to HfO₂, which should shift nothing, yet its vacuum step lies 0.21 ± 0.05 V from that of the stack with no layer, for an unknown cause. So the zero of these shifts is unsure by about that much, and those from the blank were mostly more negative than the measured ones.", "threshold_shift_of_all_cells_V": {"mean": -0.421, "standard_error": 0.082, "cells": 128, "mean_from_the_stack_with_no_layer": -0.207}, "r2SCAN": {"vacuum_step_hafnia_less_silica_eV": -0.172, "slab_gap_eV": 4.294, "highest_filled_state_shares": {"O": 0.95, "Si": 0.0, "Hf": 0.05, "Pm": 0.0}, "lowest_empty_state_shares": {"O": 0.65, "Si": 0.18, "Hf": 0.02, "Pm": 0.15}, "threshold_shift_V": -1.275, "largest_force_left_eV_per_angstrom": 0.077, "dopants": {"Pm": {"effective_coordination_number": 4.95, "oxygen_bond_angstrom": 2.353, "share_of_its_oxygens_on_Si": 0.38, "share_of_its_oxygens_on_Hf": 0.62}}, "Si_O_Si_bridges": 46, "oxygens_on_one_Si": 4, "O_O_bonds": 0}, "structure_from_the_learned_potentials": {"cell_angstrom": [10.5, 10.5, 28.0], "elements": "O Si O O O O Si O O O Si O O Si O O Si Si Si O O Si O O O Si Si O Si O O O Si O O Si Si O O Si O Si O Si O O O O Si Si O O Si O O Si O O Si O O O O O O O Si O O O Si O O O Hf O O O O O Hf O O Hf O O Hf O O O Hf O O O Hf O O O Hf O Hf O O O O O O O O O O O Hf O O Hf Hf Hf O O Hf O O Hf Hf Hf Hf Hf Hf Hf O O O Hf Hf Hf O O O O O O Hf O O Pm Pm O O Pm O Pm O O", "tags": "0100100010110011011101001011001101001001100010000001001000010111011011111122122211121122122121122121112221121222221121222221212221111111211112121111111111", "positions_angstrom": [[7.891, 5.193, 6.567], [9.258, 1.953, 10.816], [6.822, 0.282, 8.297], [1.609, 0.13, 8.248], [1.875, 2.05, 10.45], [0.536, 1.276, 6.126], [8.693, 3.921, 7.232], [8.406, 7.182, 8.269], [3.633, 8.599, 12.156], [0.491, 7.145, 8.161], [8.806, 4.718, 10.325], [7.835, 1.87, 10.058], [2.058, 3.404, 5.618], [9.74, 7.282, 9.207], [9.592, 6.141, 10.365], [7.129, 8.898, 10.111], [4.563, 2.6, 8.506], [2.486, 7.472, 11.818], [3.633, 4.836, 13.17], [7.283, 4.891, 10.872], [5.439, 8.671, 8.001], [10.315, 8.918, 11.675], [3.94, 5.146, 5.479], [1.858, 6.798, 5.888], [2.65, 4.702, 9.839], [4.308, 0.776, 6.177], [5.985, 5.73, 11.324], [0.905, 7.73, 12.224], [6.03, 9.64, 9.151], [7.02, 7.79, 6.094], [6.072, 9.563, 12.434], [3.835, 0.602, 12.648], [7.302, 1.797, 8.563], [10.054, 8.626, 10.086], [4.41, 7.724, 5.733], [0.564, 7.515, 6.565], [7.202, 8.592, 11.69], [9.622, 7.086, 5.937], [4.414, 2.258, 5.429], [2.864, 3.312, 10.684], [0.592, 10.185, 12.218], [1.221, 1.483, 9.05], [6.127, 2.892, 8.604], [3.434, 6.524, 6.215], [5.147, 5.05, 12.541], [3.928, 3.719, 7.552], [5.436, 10.142, 5.82], [4.317, 1.161, 7.769], [8.194, 6.815, 6.688], [3.628, 3.622, 5.963], [8.135, 2.38, 7.279], [2.855, 6.284, 12.88], [0.884, 2.815, 6.547], [3.536, 6.479, 7.825], [10.206, 1.318, 9.619], [1.424, 10.497, 6.626], [8.848, 4.271, 8.792], [2.868, 0.084, 5.889], [5.616, 8.594, 6.384], [9.592, 3.548, 11.11], [0.703, 9.109, 6.307], [6.583, 7.114, 11.995], [10.349, 5.361, 15.031], [4.849, 10.101, 10.196], [10.112, 3.799, 6.458], [4.215, 2.693, 10.068], [3.463, 6.056, 9.403], [1.507, 2.741, 8.063], [4.976, 5.998, 10.065], [8.728, 8.758, 12.302], [4.53, 9.981, 11.8], [2.64, 7.194, 10.24], [8.77, 8.841, 17.415], [10.252, 3.134, 18.139], [10.251, 0.496, 21.042], [8.503, 9.88, 20.755], [8.447, 0.775, 16.801], [6.751, 9.558, 22.567], [8.502, 7.156, 20.563], [8.499, 1.906, 20.556], [10.235, 3.681, 16.009], [8.024, 6.158, 16.757], [6.788, 3.248, 18.717], [5.0, 8.41, 22.144], [5.125, 3.424, 16.785], [10.354, 9.781, 15.026], [1.5, 8.412, 22.148], [1.499, 4.634, 20.758], [6.676, 8.399, 18.67], [5.0, 9.881, 20.752], [8.5, 3.157, 22.142], [10.26, 0.686, 18.862], [8.501, 4.631, 20.755], [2.104, 6.252, 16.628], [8.39, 7.145, 18.393], [3.252, 1.865, 22.511], [3.255, 7.116, 22.52], [5.075, 5.999, 16.801], [6.75, 5.745, 21.046], [6.817, 9.598, 15.209], [10.272, 10.14, 17.053], [3.316, 5.874, 18.878], [4.998, 4.633, 20.756], [6.747, 7.117, 22.515], [6.749, 1.865, 22.509], [3.291, 3.255, 18.509], [10.266, 6.324, 18.839], [4.996, 7.158, 20.56], [3.216, 0.741, 18.902], [4.998, 1.907, 20.555], [10.247, 1.864, 22.514], [1.5, 9.882, 20.755], [3.25, 0.496, 21.04], [1.497, 7.16, 20.565], [5.002, 8.658, 16.862], [8.471, 2.132, 18.367], [8.502, 8.41, 22.146], [3.395, 4.602, 16.824], [3.249, 9.558, 22.568], [1.497, 1.909, 20.558], [4.999, 3.157, 22.141], [10.252, 9.556, 22.571], [10.248, 7.114, 22.524], [1.654, 7.072, 18.439], [10.25, 5.747, 21.049], [1.58, 2.164, 18.344], [1.498, 3.16, 22.144], [6.752, 0.494, 21.04], [3.249, 5.748, 21.048], [6.792, 9.872, 17.268], [3.035, 9.43, 15.187], [8.244, 3.421, 16.591], [6.806, 0.719, 18.877], [6.728, 4.676, 17.225], [4.972, 7.262, 18.421], [5.018, 2.114, 18.407], [6.749, 4.306, 22.569], [6.684, 5.887, 18.935], [1.628, 0.721, 16.841], [10.335, 2.128, 14.801], [4.988, 0.621, 17.023], [10.25, 4.305, 22.571], [3.297, 9.938, 17.227], [3.248, 4.306, 22.571], [3.565, 4.584, 14.718], [8.532, 0.593, 14.257], [5.047, 8.337, 14.657], [1.704, 3.432, 16.592], [0.996, 8.564, 17.255], [1.737, 0.683, 13.992], [2.917, 3.664, 12.266], [0.766, 7.292, 15.056], [3.236, 8.446, 18.606], [9.005, 1.248, 12.201]]}, "structure_after_r2SCAN": {"cell_angstrom": [10.5, 10.5, 28.0], "elements": "O Si O O O O Si O O O Si O O Si O O Si Si Si O O Si O O O Si Si O Si O O O Si O O Si Si O O Si O Si O Si O O O O Si Si O O Si O O Si O O Si O O O O O O O Si O O O Si O O O Hf O O O O O Hf O O Hf O O Hf O O O Hf O O O Hf O O O Hf O Hf O O O O O O O O O O O Hf O O Hf Hf Hf O O Hf O O Hf Hf Hf Hf Hf Hf Hf O O O Hf Hf Hf O O O O O O Hf O O Pm Pm O O Pm O Pm O O", "tags": "0100100010110011011101001011001101001001100010000001001000010111011011111122122211121122122121122121112221121222221121222221212221111111211112121111111111", "positions_angstrom": [[7.891, 5.193, 6.567], [9.254, 1.925, 10.836], [6.822, 0.282, 8.297], [1.609, 0.13, 8.248], [1.894, 2.029, 10.428], [0.536, 1.276, 6.126], [8.693, 3.921, 7.232], [8.406, 7.182, 8.269], [3.714, 8.556, 12.11], [0.491, 7.145, 8.161], [8.875, 4.692, 10.328], [7.849, 1.905, 10.038], [2.058, 3.404, 5.618], [9.74, 7.282, 9.207], [9.64, 6.13, 10.355], [7.161, 8.897, 10.076], [4.563, 2.6, 8.506], [2.584, 7.424, 11.81], [3.743, 4.746, 13.087], [7.354, 4.879, 10.849], [5.439, 8.671, 8.001], [10.385, 8.856, 11.659], [3.94, 5.146, 5.479], [1.858, 6.798, 5.888], [2.692, 4.671, 9.788], [4.308, 0.776, 6.177], [6.053, 5.719, 11.224], [1.006, 7.69, 12.188], [6.03, 9.64, 9.151], [7.02, 7.79, 6.094], [6.115, 9.521, 12.407], [3.878, 0.596, 12.583], [7.302, 1.797, 8.563], [10.1, 8.618, 10.07], [4.41, 7.724, 5.733], [0.564, 7.515, 6.565], [7.252, 8.585, 11.649], [9.622, 7.086, 5.937], [4.414, 2.258, 5.429], [2.873, 3.286, 10.651], [0.536, 10.164, 12.246], [1.221, 1.483, 9.05], [6.127, 2.892, 8.604], [3.434, 6.524, 6.215], [5.202, 5.041, 12.409], [3.928, 3.719, 7.552], [5.436, 10.142, 5.82], [4.317, 1.161, 7.769], [8.194, 6.815, 6.688], [3.628, 3.622, 5.963], [8.135, 2.38, 7.279], [2.946, 6.24, 12.915], [0.884, 2.815, 6.547], [3.536, 6.479, 7.825], [10.21, 1.305, 9.624], [1.424, 10.497, 6.626], [8.848, 4.271, 8.792], [2.868, 0.084, 5.889], [5.616, 8.594, 6.384], [9.65, 3.518, 11.102], [0.703, 9.109, 6.307], [6.613, 7.103, 11.945], [10.864, 4.929, 14.762], [4.865, 10.096, 10.187], [10.112, 3.799, 6.458], [4.232, 2.666, 10.066], [3.518, 6.016, 9.376], [1.507, 2.741, 8.063], [5.064, 5.973, 9.954], [8.782, 8.688, 12.249], [4.588, 9.954, 11.795], [2.72, 7.138, 10.241], [9.278, 8.279, 17.12], [10.714, 2.64, 17.885], [10.75, -0.06, 20.732], [9.002, 9.324, 20.445], [8.932, 0.237, 16.505], [7.25, 9.002, 22.257], [9.001, 6.6, 20.253], [8.998, 1.351, 20.246], [10.7, 3.271, 15.759], [8.527, 5.587, 16.458], [7.256, 2.712, 18.408], [5.499, 7.855, 21.834], [5.557, 2.907, 16.492], [10.83, 9.241, 14.8], [1.999, 7.856, 21.838], [1.998, 4.078, 20.448], [7.18, 7.857, 18.352], [5.499, 9.325, 20.443], [8.999, 2.602, 21.832], [10.757, 0.176, 18.566], [9.0, 4.076, 20.446], [2.571, 5.799, 16.371], [8.881, 6.582, 18.087], [3.75, 1.309, 22.201], [3.754, 6.561, 22.21], [5.571, 5.479, 16.523], [7.249, 5.189, 20.737], [7.312, 9.114, 14.899], [10.731, 9.615, 16.812], [3.802, 5.33, 18.563], [5.497, 4.077, 20.446], [7.246, 6.561, 22.205], [7.248, 1.31, 22.2], [3.768, 2.716, 18.264], [10.764, 5.797, 18.521], [5.496, 6.602, 20.25], [3.685, 0.205, 18.59], [5.497, 1.351, 20.246], [10.746, 1.308, 22.204], [1.999, 9.326, 20.445], [3.749, -0.06, 20.731], [1.996, 6.604, 20.255], [5.481, 8.137, 16.57], [8.944, 1.615, 18.067], [9.001, 7.854, 21.836], [3.853, 4.134, 16.647], [3.748, 9.002, 22.258], [1.996, 1.353, 20.248], [5.498, 2.602, 21.832], [10.751, 9.001, 22.261], [10.747, 6.559, 22.214], [2.144, 6.578, 18.164], [10.749, 5.192, 20.74], [2.046, 1.656, 18.056], [1.998, 2.604, 21.834], [7.251, -0.061, 20.73], [3.748, 5.192, 20.738], [7.28, 9.333, 16.959], [3.477, 8.922, 14.93], [8.719, 2.873, 16.29], [7.299, 0.179, 18.56], [7.194, 4.134, 16.914], [5.482, 6.735, 18.125], [5.49, 1.576, 18.102], [7.248, 3.75, 22.259], [7.183, 5.34, 18.628], [2.1, 0.225, 16.523], [10.803, 1.664, 14.612], [5.461, 0.088, 16.726], [10.748, 3.749, 22.262], [3.766, 9.39, 16.967], [3.747, 3.75, 22.261], [3.896, 4.336, 14.57], [9.056, 0.131, 14.079], [5.472, 7.945, 14.392], [2.165, 2.961, 16.352], [1.533, 8.105, 17.014], [2.061, 0.261, 14.013], [2.917, 3.67, 12.204], [1.27, 6.883, 14.874], [3.756, 7.912, 18.351], [8.903, 1.218, 12.187]]}, "notes_on_the_results": {"known_limit": "Where our DFT code holds a lanthanide's 4f shell in the core, it uses pslibrary's PAW files with an added f projector. That projector was set by agreement with VASP, so a repeat in VASP isn't wholly independent. "}, "run_times": ["melt and quench of 2 cells with the learned potential PET-MAD, 64 runs (154 atoms): 2,827 to 5,290 s each on 4 vCPUs (AMD EPYC).", "r²SCAN relaxation in our DFT code, 128 runs (154 atoms): 116 to 854 s each on 16 vCPUs (AMD EPYC, Intel Xeon).", "HSE06 single point in our DFT code, 4 runs (154 atoms): 492 to 603 s each on 16 vCPUs (AMD EPYC)."]}